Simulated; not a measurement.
{"formula": "CsBaB3O6", "space_group": "P321", "property": "electric field gradients and quadrupole couplings", "method": {"name": "r²SCAN", "program": "dft", "known_error": "In our tests on 74 crystals, 83 quadrupole couplings of various elements lay typically 10% from the measured ones, and within 25% four times in five, though small ones can be far off."}, "notes": ["The gradients are for atoms at rest. Vzz is the tensor's principal value of largest size. A coupling is the size of eQVzz/h, for the isotope's tabulated quadrupole moment Q (Stone, IAEA, INDC(NDS)-0833, 2021). A site's number counts its element's sites in the structure's order.", "The remaining notes are on the crystal's structure and ground state.", "The gap in r²SCAN is typically 20 to 30% too narrow, by our tests."], "caution": "Some of these results are doubtful; see the notes after them.", "values": {"sites": {"Cs1": {"Vzz_1e21_V_per_m2": -5.11, "asymmetry": 0.14, "isotope": "133Cs", "quadrupole_coupling_size_MHz": 0.424, "highest_NQR_line_MHz": 0.091}, "Cs2": {"Vzz_1e21_V_per_m2": -3.25, "asymmetry": 0.67, "isotope": "133Cs", "quadrupole_coupling_size_MHz": 0.27, "highest_NQR_line_MHz": 0.055}, "Ba1": {"Vzz_1e21_V_per_m2": 5.07, "asymmetry": 0.91, "isotope": "137Ba", "quadrupole_coupling_size_MHz": 29.0, "highest_NQR_line_MHz": 16.3}, "Ba2": {"Vzz_1e21_V_per_m2": -8.57, "asymmetry": 0.44, "isotope": "137Ba", "quadrupole_coupling_size_MHz": 48.9, "highest_NQR_line_MHz": 25.2}, "B1": {"Vzz_1e21_V_per_m2": 2.49, "asymmetry": 0.73, "Vzz_axis": "along c", "isotope": "11B", "quadrupole_coupling_size_MHz": 2.45, "highest_NQR_line_MHz": 1.33}, "B2": {"Vzz_1e21_V_per_m2": 2.53, "asymmetry": 0.67, "Vzz_axis": "along c", "isotope": "11B", "quadrupole_coupling_size_MHz": 2.48, "highest_NQR_line_MHz": 1.33}, "B3": {"Vzz_1e21_V_per_m2": 2.52, "asymmetry": 0.68, "Vzz_axis": "along c", "isotope": "11B", "quadrupole_coupling_size_MHz": 2.48, "highest_NQR_line_MHz": 1.33}, "O1": {"Vzz_1e21_V_per_m2": 7.68, "asymmetry": 0.53, "isotope": "17O", "quadrupole_coupling_size_MHz": 4.75, "highest_NQR_line_MHz": 1.36}, "O2": {"Vzz_1e21_V_per_m2": -6.43, "asymmetry": 0.16, "isotope": "17O", "quadrupole_coupling_size_MHz": 3.98, "highest_NQR_line_MHz": 1.19}, "O3": {"Vzz_1e21_V_per_m2": -6.67, "asymmetry": 0.08, "isotope": "17O", "quadrupole_coupling_size_MHz": 4.13, "highest_NQR_line_MHz": 1.24}, "O4": {"Vzz_1e21_V_per_m2": -6.36, "asymmetry": 0.12, "isotope": "17O", "quadrupole_coupling_size_MHz": 3.93, "highest_NQR_line_MHz": 1.18}, "O5": {"Vzz_1e21_V_per_m2": 7.61, "asymmetry": 0.53, "isotope": "17O", "quadrupole_coupling_size_MHz": 4.71, "highest_NQR_line_MHz": 1.35}, "O6": {"Vzz_1e21_V_per_m2": 7.63, "asymmetry": 0.53, "isotope": "17O", "quadrupole_coupling_size_MHz": 4.72, "highest_NQR_line_MHz": 1.35}}}, "structure": {"cell": {"a": 12.556, "c": 7.495}, "sites": [["Cs", "3e", 0.3034, 0, 0], ["Cs", "3e", 0.635, 0, 0], ["Ba", "3f", 0.2962, 0, 0.5], ["Ba", "3f", 0.6311, 0, 0.5], ["B", "6g", 0.0417, 0.9124, 0.7143], ["B", "6g", 0.2048, 0.5791, 0.7112], ["B", "6g", 0.2666, 0.5353, 0.2902], ["O", "6g", 0.0407, 0.1245, 0.2817], ["O", "6g", 0.0853, 0.5009, 0.7041], ["O", "6g", 0.0854, 0.8367, 0.7043], ["O", "6g", 0.208, 0.414, 0.2978], ["O", "6g", 0.2061, 0.6038, 0.2867], ["O", "6g", 0.2487, 0.7066, 0.7145]], "relaxed_in": "r²SCAN", "starting_structure": "a calculated one from the Materials Project"}, "ground_state": {"method": "r²SCAN", "program": "dft", "energy_above_hull_meV_per_atom": 3, "magnetic_order": "none"}, "notes_on_the_results": {"notes": ["By Löwdin's projections, B1's p orbital along the axis of Vzz holds 0.55 electrons, and the two across it 0.63 each on average; B2's p orbital along the axis of Vzz holds 0.54 electrons, and the two across it 0.63 each on average; B3's p orbital along the axis of Vzz holds 0.54 electrons, and the two across it 0.63 each on average. These counts move charge from anions to cations, so they compare only between sites with like neighbours, and to about 0.03 electron. In our tests an imbalance of under 0.2 electron followed the gradient poorly.", "Where the asymmetry is near 1, Vzz's sign and axis say little."]}, "run_times": {"this_property": ["r²SCAN single point with electric field gradients (66 atoms, 36 k-points): 27 s on 16 vCPUs (AMD EPYC).", "r²SCAN single point (66 atoms, 36 k-points): 58 s on 16 vCPUs (AMD EPYC).", "Together these used 23 vCPU-minutes."]}}